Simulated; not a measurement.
{"formula": "Si2ON2", "space_group": "Cmc2_1", "property": "the elastic constants, and the bulk, shear and Young's moduli", "method": {"name": "small strains, starting from the crystal as relaxed in r²SCAN+D4", "program": "our DFT code", "run_in": "r²SCAN+D4", "as_run": ["Our DFT code strained the relaxed crystal, in r²SCAN+D4."], "in_general": "The cell is strained slightly along each independent direction, its atoms are relaxed, and the elastic constants are read from the stresses, in the ground state's own method and magnetic order. The moduli are Hill's means for a dense polycrystal at 0 K. They say how a perfect crystal gives at first, and nothing of when it yields or breaks. Our DFT code, VASP or ABINIT gives the forces and stresses, and our own scripts fit the constants to them. Outside our DFT code they also relax the atoms, and they correct VASP's stress for its cutoff."}, "notes": ["Our DFT code strained the relaxed crystal, in r²SCAN+D4."], "values": {"bulk_modulus_in_GPa": 129, "shear_modulus_in_GPa": 102, "Young's_modulus_in_GPa": 241}, "structure": {"cell": {"a": 8.863, "b": 5.48, "c": 4.843}, "sites": [["Si", "8b", 0.1764, 0.1516, 0], ["O", "4a", 0, 0.2156, 0.0539], ["N", "8b", 0.2167, 0.1246, 0.6544]], "relaxed_in": "r²SCAN+D4", "starting_structure": "a measured one from the Crystallography Open Database"}, "notes_on_the_results": {"notes": ["Elastic constants in GPa (atoms relaxed under strains of about 1%, x along a and y in the plane of a and b): C₁₁ = 315, C₁₂ = 70.0, C₁₃ = 46.6, C₂₂ = 236, C₂₃ = 25.6, C₃₃ = 337, C₄₄ = 145, C₅₅ = 63.7, C₆₆ = 79.0.", "A polycrystal, by Hill's mean: bulk modulus 129 GPa, shear modulus 102 GPa, Young's modulus 241 GPa, Poisson's ratio 0.19.", "A scan of these strained cells with the program dftd4 found no sharp step in D4."]}, "run_times": {"this_calculation": ["Our DFT code, r²SCAN+D4 relaxation in a fixed cell for the elastic constants, 6 runs (10 atoms, 160 k-points, 5 steps): 7 to 17 s each on 16 vCPUs (AMD EPYC), summing to 61 s.", "Our DFT code, r²SCAN+D4 relaxation in a fixed cell for the elastic constants (10 atoms, 160 k-points, 2 steps): 9 s on 4 vCPUs (AMD EPYC).", "dftd4, D4 dispersion coefficients under strain (10 atoms): 1 s on 4 vCPUs (AMD EPYC).", "Together these used 17 vCPU-minutes."]}}